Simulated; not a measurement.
{"formula": "WCo6Al5", "space_group": "Cmmm", "property": "relaxed structure and formation energy", "method": {"name": "r²SCAN", "program": "dft", "known_error": "On magnetic metals in our tests, it missed measured formation enthalpies by 0.08 eV per atom and volumes by 2% on average. Its competing phases and elements may have used any of our builds. Put on one zero, their energies agreed within 0.13 meV per atom in nine of ten, but about one magnetic run in fifty ended in another state."}, "notes": ["A learned potential took the relaxation's first steps, and DFT finished it. No distortion of lower symmetry was looked for, except any that an order of spins or orbitals brings, so the crystal may be unstable against one.", "The values with spin–orbit coupling rest on a further run, with no atom moved and the spins started along c. All the others leave it out.", "The hull is built from a list of measured and predicted phases of these elements, in the same method. Most of those were relaxed by a learned potential and then loosely by DFT, which in a few left the potential's cell as it was.", "In our tests the cohesive energies of 22 transition metals missed by 0.4 eV per atom on average, and a compound carries its elements' errors in proportion.", "The states at the Fermi level are averaged over about 0.1 eV.", "A label such as Co1 counts that element's sites, in the structure's order.", "The formation energy is relative to bcc W, ferromagnetic fcc Co (lower in r²SCAN than its usual form) and fcc Al.", "Our list of phases has no other structure of this formula, so none was compared.", "r²SCAN puts the magnetic metals Cr, Fe and Co too low in energy beside many of their compounds, so one that has been made can seem unstable, most of all where that element is among its competing phases. In our tests, the formation energies of CoSb, Co₂P, Zr₂Co, HfCo₂, FeGe, FeSi and Cr₃Si lay about 0.1 to 0.2 eV per atom above measured ones, but those of Pt's alloys with Cr or Fe (CrPt₃, FePt, FePt₃ and Fe₃Pt) lay about as far below.", "r²SCAN can give a metal moments that are too large, or that the real one lacks, and can choose the wrong order."], "caution": "Some of these results are doubtful; see the notes after them.", "structure": {"cell": {"a": 4.093, "b": 12.268, "c": 5.687}, "sites": [["W", "2a", 0, 0, 0], ["Co", "4l", 0, 0.5, 0.244], ["Co", "8n", 0, 0.1658, 0.2489], ["Al", "2d", 0, 0, 0.5], ["Al", "4i", 0, 0.3306, 0], ["Al", "4j", 0, 0.3334, 0.5]], "relaxed_in": "r²SCAN", "before_relaxation": {"source": "a calculated one from the Alexandria database", "space_group": "Cmmm", "cell": {"a": 4.109, "b": 12.288, "c": 5.746}, "sites": [["W", "2a", 0, 0, 0], ["Co", "4l", 0, 0.5, 0.2467], ["Co", "8n", 0, 0.1658, 0.2504], ["Al", "2d", 0, 0, 0.5], ["Al", "4i", 0, 0.3311, 0], ["Al", "4j", 0, 0.3337, 0.5]]}}, "values": {"formation_energy_eV_per_atom": -0.423, "energy_above_hull_meV_per_atom": 25, "cohesive_energy_eV_per_atom": 4.95, "band_gap_eV": 0.0, "states_at_fermi_level_per_eV_per_atom": 0.34, "unenhanced_sommerfeld_coefficient_mJ_per_K2_per_mol_of_atoms": 0.8, "density_g_per_cm3": 7.82, "volume_Å3_per_atom": 11.9, "magnetic_order": "antiferromagnetic", "kind_of_order_is_decided_in_this_method": false, "net_moment_μB_per_formula_unit": 0.0, "formation_energy_with_spin_orbit_eV_per_atom": -0.421, "band_gap_with_spin_orbit_eV": 0.0, "states_at_fermi_level_with_spin_orbit_per_eV_per_atom": 0.34, "dimensions_of_bonding": 3, "is_polar": false, "nearest_neighbours_Å": {"Co–Al": 2.47, "W–Co": 2.47}, "neighbours": {"W": "8 Co (4 at 2.47 and 4 at 2.48 Å) and 6 Al (2 at 2.84 and 4 at 2.92 Å)", "Co1": "2 W at 2.47 Å, 6 Al (2 at 2.50 and 4 at 2.51 Å) and 6 Co (1 at 2.78, 4 at 2.89 and 1 at 2.91 Å)", "Co2": "7 Al (1 at 2.47, 3 at 2.49 and 3 at 2.50 Å), 1 W at 2.48 Å and 6 Co at 2.83 to 2.91 Å", "Al1": "8 Co (4 at 2.49 and 4 at 2.51 Å), 2 W at 2.84 Å and 4 Al at 2.89 Å", "Al2": "8 Co (2 at 2.47, 4 at 2.49 and 2 at 2.50 Å), 4 Al (2 at 2.84 and 2 at 2.85 Å) and 2 W at 2.92 Å", "Al3": "8 Co (6 at 2.50 and 2 at 2.51 Å) and 6 Al (2 at 2.84 and 4 at 2.89 Å)"}, "lowest_mixture_of_other_formulas": [{"formula": "CoAl", "space_group": "Pm-3m", "share_of_atoms": 0.833, "formation_energy_eV_per_atom": -0.537, "structure_is_from": "the Materials Project"}, {"formula": "Co", "share_of_atoms": 0.083}, {"formula": "W", "share_of_atoms": 0.083}], "energy_above_that_mixture_meV_per_atom": 25}, "notes_on_the_results": {"notes": ["The magnetic order is undecided, since the lowest states are too close to rank with confidence."]}, "run_times": {"relaxation_and_ground_state": ["The learned potential PET-OMat, first guess at the structure, which DFT may not use (12 atoms): 10 s on 4 vCPUs (AMD EPYC).", "r²SCAN single point, 2 runs (12 atoms): 13 s (320 k-points, light settings) and 14 s (72 k-points, spin-polarised) on 4 vCPUs (AMD EPYC).", "r²SCAN single point, 26 runs (spin-polarised): from 7 s (12 atoms, 320 k-points, light settings) to 89 s (48 atoms, 80 k-points, light settings) on 16 vCPUs (AMD EPYC), summing to 11 min.", "r²SCAN relaxation, 6 runs (spin-polarised): from 18 s (12 atoms, 270 k-points, 5 steps) to 51 s (24 atoms, 140 k-points, 7 steps) on 16 vCPUs (AMD EPYC), summing to 3.8 min.", "r²SCAN single point, 5 runs (24 atoms, spin-polarised, light settings): from 34 s (160 k-points) to 3.2 min (210 k-points) on 16 vCPUs (AMD EPYC), summing to 6.0 min.", "r²SCAN single point with band energies (24 atoms, 288 k-points, bands at 147 k-points, spin-polarised): 60 s on 16 vCPUs (AMD EPYC).", "r²SCAN single point with density of states (24 atoms, 96 k-points, 768-point k-mesh for the density of states, spin-polarised): 38 s on 16 vCPUs (AMD EPYC).", "r²SCAN+SOC single point with density of states (24 atoms, 96 k-points, 768-point k-mesh for the density of states): 2.2 min on 16 vCPUs (AMD EPYC).", "Together these used 6.5 vCPU-hours."]}}